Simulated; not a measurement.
{"formula": "Rb2CoPdCl6", "space_group": "R-3m", "property": "refractive index and optical absorption", "method": {"name": "r²SCAN+U by independent particles, moved to HSE06's gap, without excitons, local fields, phonons or spin–orbit coupling", "program": "dft", "known_error": "We have no test on magnets, and in our tests on 54 other crystals with direct gaps over 1.2 eV, it missed the refractive index measured below the gap by 3% on average."}, "notes": ["The onsets share the error of HSE06's gap. In our tests on 44 magnetic insulators of 3d metals, HSE06 missed the measured gap, mostly an edge of absorption, by 0.7 eV on average, and was usually too wide.", "Coordinates of k are in the reciprocal axes of the conventional cell.", "The remaining notes are on the crystal's structure and ground state.", "r²SCAN+U can choose the wrong magnetic order, or give one to a crystal that really has none.", "With a U, an order of the d orbitals can distort a crystal far more than it really does."], "caution": "Some of these results are doubtful; see the notes after them.", "structure": {"cell": {"a": 7.03, "c": 17.151}, "sites": [["Rb", "6c", 0, 0, 0.2498], ["Co", "3a", 0, 0, 0], ["Pd", "3b", 0, 0, 0.5], ["Cl", "18h", 0.1644, 0.8356, 0.0815]], "relaxed_in": "r²SCAN+U (U = 2.3 eV on Co)", "starting_structure": "a calculated one from the Open Quantum Materials Database"}, "values": {"refractive_index_at_long_wavelengths": 2.0, "electronic_permittivity": 3.98, "refractive_index_at_589_nm": 2.13, "refractive_index_at_589_nm_by_polarisation": {"across c": 2.13, "along c": 2.14}, "abbe_number": null, "onset_of_direct_absorption_at_1_per_μm_eV": 2.86, "onset_above_band_gap_eV": 1.19, "onset_of_direct_absorption_at_10_per_μm_eV": 3.22, "direct_absorption_at_589_nm_per_μm": 0, "efficiency_of_an_ideal_solar_cell_0.5_μm_thick_by_direct_absorption_percent": 3.9}, "ground_state": {"method": "r²SCAN+U", "program": "dft", "energy_above_hull_meV_per_atom": 46, "magnetic_order": "ferrimagnetic"}, "notes_on_the_results": {"notes": ["Those differ slightly, which adds to the error of any difference between the runs, and can by itself fail a check.", "Every transition is moved up by 1.21 eV, which makes the least direct gap 2.28 eV, as in HSE06. The band gap in HSE06 is 1.67 eV, and without a phonon or the flip of a spin nothing is absorbed between the two.", "The transition across r²SCAN+U's least direct gap, at the zone-boundary point k = (0, 0.5, 1), is forbidden or nearly so: its Kane energy 2|p|²/m is under 0.01 eV. The first transition at that point whose mean Kane energy is 1 eV or more lies 0.89 eV higher.", "Direct absorption that is under 1 per μm, but can still matter in a thick piece, begins at the least direct gap of 2.28 eV.", "Up to 9 eV, the mean ε₂, smoothed by 0.1 eV, has peaks of 5.2 at 3.4 eV, 4.8 at 4.6 eV and 0.94 at 7.5 eV.", "The mean index rises by 0.1503 from 656 to 486 nm, for an Abbe number of 7.5, which doesn't count, since the crystal absorbs at or near those wavelengths.", "Sunlight (AM1.5G) offers 23.4 mA/cm² above the band gap of 1.67 eV, of which a film 500 nm thick on a mirror, with no reflection at its front, absorbs 3.2 by direct transitions. With only the radiative loss of a perfect absorber with that gap, a film's efficiency would be 3.9%. That is as uncertain as the absorption near the edge.", "The shift exceeds the gap that it corrects, so the strength of the absorption near the edge is uncertain. Where that absorption is strong, the index is uncertain too, even at long wavelengths. In a magnet one shift for all transitions is crude, and those within an ion's own shell, which colour many such crystals, are missing.", "The remaining notes are on the crystal's structure and ground state.", "The crystal's structure is within 0.1 Å of space group Fm-3m.", "The crystal's relaxation began in space group Fm-3m with 10 atoms in the primitive cell, and didn't keep that symmetry.", "The crystal has moments on Pd, which has no U, and in our tests on such compounds the gap in r²SCAN+U was typically a third of HSE06's."]}, "run_times": {"this_property": ["HSE06 single point with band energies (10 atoms, 3×3×3 k-mesh, bands at 3 k-points, spin-polarised): 64 s on 16 vCPUs (Intel Xeon).", "PBEsol+U single point, 6 runs (10 atoms, 2×2×2 k-mesh, spin-polarised): 9 to 15 s each on 4 vCPUs (Intel Xeon), summing to 69 s.", "PBEsol+U search for the lowest filling of the orbitals (10 atoms, 2×2×2 k-mesh, spin-polarised, light settings): 64 s on 4 vCPUs (Intel Xeon).", "HSE06 single point with band energies (10 atoms, 3×3×3 k-mesh, bands at 3 k-points, spin-polarised): 30 s on 16 vCPUs (Intel Xeon).", "r²SCAN+U single point with independent-particle optics (10 atoms, 196 k-points, 98-point k-mesh for the optics, 104 bands, k·p interpolation between the k-points, spin-polarised): 1.7 min on 4 vCPUs (Intel Xeon).", "r²SCAN+U single point with independent-particle optics (10 atoms, 196 k-points, 1 k-point for the optics, 26 empty bands, spin-polarised): 84 s on 4 vCPUs (Intel Xeon).", "Together these used 46 vCPU-minutes."]}}